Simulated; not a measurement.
{"material": "amorphous SiO₂/largely crystalline HfO₂ with an oxide layer of 75% Nb and 25% Lu", "family": "dipole layers between amorphous silica and largely crystalline hafnia", "design": {"dopant": "Lu", "codopant": "Nb", "share": 75}, "added_cations_1e14_per_cm2": {"Lu": 1.81, "Nb": 5.44}, "method": "Learned potentials made this structure. NEP89 quenched the two films, and PET-MAD relaxed them, and then, with every mass set to 25 u, melted the middle of the stack at 5000 K, held it at 3200 K for 4.5 ps, cooled it to 1400 K in 9 ps and then to 100 K, and relaxed it. r²SCAN at 500 eV (PAW, Γ point, dipole correction) then relaxed it for up to 12 steps, towards 0.12 eV/Å. Atoms tagged 0 stayed where the potentials put them, and those tagged 2 moved as one body. The undoped stacks' and crystalline oxides' values were calculated beforehand in the DFT code, with the same PAW files. A threshold shift is the vacuum step of a blank, which is the same stack with a layer of HfO₂, less this stack's.", "check_against_measurements": "This method missed its check: for six elements, differences between mean shifts were 0.32 V off, where 0.25 was allowed and predicting no change gives 0.44. That supports a large change's direction, and not its size. The other quantities are unchecked. No measured shift was compared for Lu. No measured shift was compared for Nb.", "limits": "There is no silicon channel, gate metal or fixed charge, and the layer was put at the interface by hand. The potentials have no explicit long-range electrostatics. PET-MAD's energies favour large dipoles more than r²SCAN's do, so it probably exaggerates differences between layers. The slab's free faces can set its gap. The melt's height is fixed by an assumed volume for each oxide, which the added thickness mostly repeats.", "note": "This is one small glass. Its step scatters from glass to glass by 0.6 to 1.2 V, depending on the layer, so only the mean of many is a prediction. A state's shares are as the DFT code divides it among the atoms, and another division would give other shares.", "zero_of_the_shifts": "The blank only adds HfO₂ to HfO₂, which should shift nothing, yet its vacuum step lies 0.26 ± 0.05 V from that of the stack with no layer, for an unknown cause. So the zero of these shifts is unsure by about that much, and those from the blank were mostly more negative than the measured ones. This layer's mean shift is negative from the blank and positive from the stack with no layer, so the calculation doesn't show which way it moves a threshold.", "threshold_shift_of_all_cells_V": {"mean": -0.07, "standard_error": 0.066, "cells": 128, "mean_from_the_stack_with_no_layer": 0.194}, "r2SCAN": {"vacuum_step_hafnia_less_silica_eV": -1.321, "slab_gap_eV": 3.566, "highest_filled_state_shares": {"Si": 0.0, "O": 0.96, "Hf": 0.04, "Nb": 0.0, "Lu": 0.0}, "lowest_empty_state_shares": {"Si": 0.0, "O": 0.35, "Hf": 0.02, "Nb": 0.62, "Lu": 0.0}, "threshold_shift_V": -0.075, "largest_force_left_eV_per_angstrom": 0.1, "dopants": {"Lu": {"effective_coordination_number": 4.76, "oxygen_bond_angstrom": 2.157, "share_of_its_oxygens_on_Si": 0.4, "share_of_its_oxygens_on_Hf": 0.4}, "Nb": {"effective_coordination_number": 4.33, "oxygen_bond_angstrom": 1.895, "share_of_its_oxygens_on_Si": 0.22, "share_of_its_oxygens_on_Hf": 0.52}}, "Si_O_Si_bridges": 42, "oxygens_on_one_Si": 13, "O_O_bonds": 0}, "structure_from_the_learned_potentials": {"cell_angstrom": [10.5, 10.5, 30.0], "elements": "Si O O Si O O O O O O O O O O Si O O O O Si O Si O Si O O O Si O O Si O Si Si O O O O O Si O O Si Si Si Si Si O O O O O O Si Si O O O Si Si Si Si O O O O O O Si Si O O O O Hf O O Hf Hf O O Hf O O O O O Hf Hf O O Hf Hf O O Hf O O O O O Hf O O O Hf Hf Hf O O Hf O O O Hf O O O O O O O O Hf O Hf Hf Hf Hf O O O O O O O O Hf Hf Hf Hf O O O O Nb Nb O O Nb O Lu O O O Nb O O O O O O Nb Lu O O O O Nb O", "tags": "10011111001101001000000010101101100110010001010000011001001111001111100122122122222111111222112121112121222112121222112211221121211122121222111111111111111111111111111111", "positions_angstrom": [[5.222, 5.825, 10.024], [6.033, 1.217, 6.524], [3.886, 8.082, 8.84], [5.319, 5.007, 12.889], [9.861, 5.751, 17.33], [9.569, 7.531, 11.251], [10.474, 0.623, 9.616], [9.456, 4.546, 12.198], [4.447, 2.524, 8.251], [1.002, 2.716, 5.488], [5.81, 4.994, 11.316], [7.718, 0.883, 14.999], [8.086, 0.843, 8.21], [1.319, 7.868, 9.871], [3.244, 1.565, 8.781], [6.092, 9.52, 8.056], [1.553, 6.49, 11.925], [9.304, 9.105, 8.259], [6.905, 5.936, 6.253], [1.547, 9.244, 6.091], [5.449, 5.414, 8.503], [9.769, 4.477, 8.72], [0.288, 3.91, 7.62], [2.596, 6.413, 6.214], [4.252, 7.679, 12.119], [10.462, 9.365, 5.812], [8.342, 9.836, 10.496], [6.982, 0.121, 7.227], [6.002, 7.234, 10.173], [5.767, 3.568, 13.426], [2.14, 1.703, 6.102], [9.388, 6.496, 14.613], [3.182, 6.401, 11.84], [4.805, 9.402, 9.028], [7.857, 9.764, 6.158], [9.019, 3.429, 9.707], [7.03, 8.403, 12.217], [8.753, 5.523, 8.03], [1.642, 5.239, 5.616], [0.994, 1.203, 10.766], [5.622, 3.816, 6.352], [9.032, 7.354, 6.195], [8.516, 5.862, 6.466], [8.582, 8.772, 11.71], [4.952, 2.414, 6.7], [0.577, 4.638, 17.251], [9.152, 8.893, 6.624], [4.192, 6.049, 6.195], [2.104, 0.169, 5.55], [2.278, 7.878, 5.509], [9.487, 4.816, 5.605], [2.463, 1.69, 10.203], [5.174, 2.477, 16.616], [5.515, 5.344, 6.867], [2.284, 7.912, 8.592], [5.227, 9.609, 10.591], [2.138, 6.531, 7.769], [2.01, 1.713, 7.738], [9.076, 10.416, 9.176], [10.258, 2.972, 19.503], [0.425, 6.78, 10.706], [9.318, 3.243, 11.316], [3.814, 0.082, 8.618], [1.738, 9.137, 7.695], [0.113, 5.48, 9.782], [5.19, 6.403, 16.85], [3.7, 5.269, 12.898], [1.215, 0.176, 12.004], [5.63, 8.251, 11.383], [0.465, 4.179, 6.03], [3.65, 2.209, 5.753], [3.613, 5.896, 10.343], [7.347, 10.074, 24.446], [2.099, 3.063, 24.463], [7.529, 8.355, 20.369], [2.099, 10.067, 24.451], [4.542, 6.56, 24.512], [2.407, 8.281, 20.384], [5.972, 3.063, 22.972], [9.786, 3.066, 24.509], [7.346, 3.07, 24.44], [0.726, 10.068, 22.98], [9.788, 6.57, 24.503], [5.788, 1.412, 19.027], [9.567, 9.433, 15.48], [8.632, 10.045, 20.24], [5.928, 10.272, 16.885], [9.807, 7.503, 16.157], [2.529, 4.847, 20.305], [2.099, 6.57, 24.462], [4.543, 3.058, 24.507], [0.728, 3.069, 22.988], [10.238, 6.55, 19.242], [0.603, 1.394, 19.111], [10.112, 4.817, 22.694], [4.883, 10.023, 19.075], [2.135, 8.315, 22.5], [3.6, 6.632, 20.283], [6.15, 10.022, 20.835], [6.806, 5.188, 18.728], [7.383, 8.317, 22.495], [5.272, 6.406, 18.947], [10.11, 8.319, 22.688], [8.831, 2.337, 19.903], [2.138, 4.82, 22.507], [8.641, 8.318, 24.077], [3.391, 1.31, 24.085], [7.263, 1.312, 20.393], [0.932, 8.213, 19.083], [7.385, 4.825, 22.491], [2.246, 1.19, 20.369], [4.542, 10.06, 24.51], [6.249, 6.519, 20.849], [9.788, 10.068, 24.503], [8.638, 1.318, 24.074], [7.382, 1.318, 22.488], [3.523, 9.979, 20.622], [1.022, 10.105, 17.265], [10.111, 1.321, 22.69], [4.855, 1.311, 22.688], [5.485, 1.12, 13.984], [8.795, 0.39, 17.685], [4.86, 4.814, 22.697], [3.391, 8.31, 24.085], [3.37, 0.96, 18.626], [2.461, 8.929, 16.458], [8.638, 4.817, 24.077], [10.258, 9.923, 18.948], [5.973, 10.064, 22.977], [0.924, 3.154, 20.737], [6.477, 3.156, 20.903], [0.948, 10.026, 20.821], [2.135, 1.322, 22.5], [4.859, 8.311, 22.694], [9.139, 8.172, 18.208], [7.348, 6.569, 24.456], [2.72, 3.036, 17.423], [0.729, 6.568, 22.985], [5.978, 6.564, 22.982], [3.394, 4.811, 24.09], [7.68, 4.809, 20.405], [10.46, 3.228, 17.842], [8.198, 3.422, 14.645], [4.165, 4.654, 18.902], [3.394, 2.903, 20.326], [0.406, 10.282, 13.726], [4.234, 2.798, 18.373], [3.5, 8.657, 18.289], [1.453, 5.216, 18.552], [5.698, 7.336, 15.402], [3.103, 0.535, 15.884], [1.218, 1.669, 16.702], [8.746, 6.76, 20.543], [8.123, 2.277, 12.028], [0.368, 1.334, 14.702], [4.909, 0.878, 15.714], [7.317, 8.184, 15.871], [4.323, 8.55, 15.327], [9.295, 9.576, 12.902], [9.62, 4.573, 19.758], [6.138, 8.321, 18.903], [0.242, 2.469, 11.426], [7.175, 2.325, 13.673], [9.91, 4.618, 14.211], [0.91, 4.231, 15.747], [5.931, 6.142, 13.902], [1.655, 9.235, 14.466], [1.262, 7.405, 16.335], [7.975, 10.101, 16.268], [1.095, 6.45, 20.872]]}, "structure_after_r2SCAN": {"cell_angstrom": [10.5, 10.5, 30.0], "elements": "Si O O Si O O O O O O O O O O Si O O O O Si O Si O Si O O O Si O O Si O Si Si O O O O O Si O O Si Si Si Si Si O O O O O O Si Si O O O Si Si Si Si O O O O O O Si Si O O O O Hf O O Hf Hf O O Hf O O O O O Hf Hf O O Hf Hf O O Hf O O O O O Hf O O O Hf Hf Hf O O Hf O O O Hf O O O O O O O O Hf O Hf Hf Hf Hf O O O O O O O O Hf Hf Hf Hf O O O O Nb Nb O O Nb O Lu O O O Nb O O O O O O Nb Lu O O O O Nb O", "tags": "10011111001101001000000010101101100110010001010000011001001111001111100122122122222111111222112121112121222112121222112211221121211122121222111111111111111111111111111111", "positions_angstrom": [[5.249, 5.745, 10.035], [6.033, 1.217, 6.524], [3.886, 8.082, 8.84], [5.412, 4.823, 12.809], [10.341, 5.458, 17.123], [9.593, 7.483, 11.235], [10.472, 0.638, 9.576], [9.422, 4.48, 12.11], [4.447, 2.524, 8.251], [1.002, 2.716, 5.488], [5.834, 4.778, 11.224], [7.856, 0.668, 14.914], [8.086, 0.843, 8.21], [1.339, 7.842, 9.885], [3.244, 1.565, 8.781], [6.092, 9.52, 8.056], [1.599, 6.408, 11.922], [9.304, 9.105, 8.259], [6.905, 5.936, 6.253], [1.547, 9.244, 6.091], [5.449, 5.414, 8.503], [9.769, 4.477, 8.72], [0.288, 3.91, 7.62], [2.596, 6.413, 6.214], [4.27, 7.636, 12.135], [10.462, 9.365, 5.812], [8.374, 9.81, 10.5], [6.982, 0.121, 7.227], [6.044, 7.134, 10.252], [5.836, 3.395, 13.414], [2.14, 1.703, 6.102], [9.675, 6.18, 14.465], [3.237, 6.336, 11.866], [4.805, 9.402, 9.028], [7.857, 9.764, 6.158], [9.045, 3.366, 9.644], [7.061, 8.386, 12.231], [8.753, 5.523, 8.03], [1.642, 5.239, 5.616], [1.004, 1.168, 10.734], [5.622, 3.816, 6.352], [9.032, 7.354, 6.195], [8.516, 5.862, 6.466], [8.616, 8.73, 11.697], [4.952, 2.414, 6.7], [1.075, 4.363, 16.975], [9.152, 8.893, 6.624], [4.192, 6.049, 6.195], [2.104, 0.169, 5.55], [2.278, 7.878, 5.509], [9.487, 4.816, 5.605], [2.463, 1.708, 10.198], [5.595, 1.959, 16.21], [5.515, 5.344, 6.867], [2.284, 7.912, 8.592], [5.25, 9.548, 10.587], [2.138, 6.531, 7.769], [2.01, 1.713, 7.738], [9.075, 10.414, 9.172], [10.819, 2.643, 19.234], [0.459, 6.737, 10.714], [9.311, 3.17, 11.246], [3.814, 0.082, 8.618], [1.738, 9.137, 7.695], [0.133, 5.449, 9.78], [5.585, 6.177, 16.562], [3.811, 5.189, 12.892], [1.254, 0.056, 11.88], [5.651, 8.204, 11.402], [0.465, 4.179, 6.03], [3.65, 2.209, 5.753], [3.652, 5.847, 10.364], [7.959, 9.688, 24.111], [2.711, 2.677, 24.128], [8.118, 7.963, 19.999], [2.712, 9.682, 24.116], [5.155, 6.174, 24.177], [2.97, 7.928, 20.014], [6.584, 2.677, 22.637], [10.399, 2.681, 24.174], [7.959, 2.684, 24.104], [1.339, 9.682, 22.644], [10.4, 6.184, 24.168], [6.298, 1.048, 18.695], [9.918, 9.208, 15.39], [9.216, 9.694, 20.103], [6.301, 9.834, 16.679], [10.085, 7.203, 15.98], [3.121, 4.49, 19.966], [2.711, 6.184, 24.127], [5.155, 2.672, 24.172], [1.341, 2.683, 22.653], [10.769, 6.203, 19.04], [1.082, 1.065, 18.844], [10.724, 4.432, 22.359], [5.411, 9.645, 18.742], [2.747, 7.93, 22.164], [4.175, 6.278, 19.925], [6.725, 9.647, 20.47], [7.429, 4.796, 18.378], [7.996, 7.931, 22.159], [5.872, 5.98, 18.649], [10.722, 7.933, 22.353], [9.361, 2.091, 19.68], [2.75, 4.434, 22.171], [9.254, 7.932, 23.741], [4.003, 0.924, 23.75], [7.823, 0.927, 20.035], [1.411, 7.879, 18.781], [7.997, 4.44, 22.155], [2.813, 0.841, 20.048], [5.154, 9.674, 24.175], [6.831, 6.1, 20.51], [10.4, 9.682, 24.167], [9.25, 0.932, 23.738], [7.994, 0.933, 22.153], [4.075, 9.631, 20.313], [1.419, 9.819, 17.022], [10.723, 0.935, 22.354], [5.468, 0.925, 22.353], [5.747, 0.752, 13.612], [9.042, 0.081, 17.649], [5.473, 4.428, 22.362], [4.003, 7.924, 23.75], [3.865, 0.611, 18.287], [2.799, 8.639, 16.178], [9.251, 4.432, 23.742], [10.751, 9.591, 18.755], [6.585, 9.678, 22.642], [1.524, 2.802, 20.42], [7.007, 2.758, 20.57], [1.526, 9.667, 20.487], [2.747, 0.937, 22.165], [5.471, 7.926, 22.359], [9.51, 7.835, 18.16], [7.961, 6.183, 24.12], [3.26, 2.721, 17.098], [1.342, 6.183, 22.65], [6.59, 6.178, 22.647], [4.006, 4.425, 23.755], [8.266, 4.368, 20.084], [10.994, 2.932, 17.573], [8.418, 3.174, 14.506], [4.75, 4.265, 18.573], [3.97, 2.534, 19.985], [0.586, 10.075, 13.629], [4.772, 2.407, 18.026], [3.905, 8.371, 17.981], [2.014, 4.908, 18.231], [6.109, 7.171, 15.177], [3.451, 0.225, 15.576], [1.71, 1.369, 16.46], [9.301, 6.349, 20.347], [8.117, 2.177, 11.887], [0.632, 1.136, 14.582], [5.275, 0.356, 15.349], [7.783, 7.892, 15.701], [4.757, 8.443, 15.06], [9.37, 9.488, 12.893], [10.235, 4.239, 19.509], [6.619, 7.923, 18.609], [0.24, 2.403, 11.457], [7.274, 2.159, 13.568], [10.191, 4.292, 14.038], [1.348, 3.996, 15.458], [6.171, 5.98, 13.689], [1.915, 9.017, 14.206], [1.56, 7.169, 16.026], [8.302, 9.883, 16.134], [1.706, 6.092, 20.548]]}, "run_times": ["melt and quench of 2 cells with the learned potential PET-MAD, 64 runs (170 atoms): 2,197 to 5,024 s each on 4 vCPUs (AMD EPYC, Intel Xeon).", "r²SCAN relaxation, 128 runs (170 atoms): 110 to 1,292 s each on 16 vCPUs (AMD EPYC, Intel Xeon).", "HSE06 single point, 4 runs (170 atoms): 473 to 808 s each on 16 vCPUs (AMD EPYC, Intel Xeon)."]}